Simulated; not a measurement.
{"formula": "La2GeTe", "space_group": "R-3m", "property": "Bader charges", "method": {"name": "r²SCAN+rVV10, with Bader's analysis of the density", "program": "our DFT code", "known_error": "In our tests on over 100 crystals, our DFT code's and VASP's mean charges of an element differed by 0.01 e in the median, and by about 0.3 e at most, in perchlorates, where our DFT code's match a calculation with all the electrons."}, "notes": ["A Bader charge is not an oxidation state: in a salt it's usually smaller, and in an alloy it also counts how the atoms share the space.", "Our own script averages the atoms' charges, and gives any maximum of the density on a bond between two like atoms of a non-metal or metalloid to those atoms.", "Electrons between the atoms, as in an electride, count as an atom's unless the density has a maximum there.", "The values leave out spin–orbit coupling."], "caution": "The crystal's structure or ground state is in some doubt; see the notes after the results.", "values": {"mean_charges_e": {"La": 1.58, "Ge": -1.86, "Te": -1.3}, "mean_basin_volumes_Å3": {"La": 24.4, "Ge": 37.9, "Te": 43.6}}, "structure": {"cell": {"a": 4.484, "c": 22.432}, "sites": [["La", "6c", 0, 0, 0.2586], ["Ge", "3a", 0, 0, 0], ["Te", "3b", 0, 0, 0.5]], "relaxed_in": "r²SCAN+rVV10", "starting_structure": "a calculated one from the Alexandria database"}, "ground_state": {"method": "r²SCAN+rVV10", "program": "our DFT code", "energy_above_hull_meV_per_atom": 0, "magnetic_order": "none"}, "notes_on_the_results": {"notes": ["The remaining notes are on the crystal's structure and ground state.", "The ground state's bands, in r²SCAN+rVV10, touch or overlap only slightly, and that functional can close a real gap."]}, "run_times": {"this_property": ["Our DFT code, r²SCAN+rVV10 single point with Bader charges (4 atoms, 1,728 k-points): 31 s on 4 vCPUs (AMD EPYC)."]}}